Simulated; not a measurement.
{"property": "binding energies and charge levels of a defect pair", "host": "3C-SiC", "formula": "SiC", "space_group": "F-43m", "defect": "Al on a site of Si next to N on a site of C", "symbol": "Al_Si–N_C", "method": "The defects' values and the gaps are calculated by DFT, and not measured. The main ones are the hybrid HSE06's, with r²SCAN's beside them where those were obtained. The program is the DFT code, a plane-wave PAW code, at 420 eV, with one mean-value k-point in each supercell. In every functional the cell is held at r²SCAN's lattice, and the host's sites and the distances between them are r²SCAN's. At each charge r²SCAN relaxed many starts in the small cell (sites, bonds made or broken, spins and random moves), and the best of those in the main cell. HSE06 then relaxed the best few at the charges that might be stable, with further starts where a carrier might settle on one atom. In the main cell the lowest states' energies add r²SCAN's change from that k-point to a 2×2×2 mesh. Charged cells have Kumagai and Oba's correction (Phys. Rev. B 89, 195205), by our own code, with the static permittivity. Band edges are the perfect crystal's in the same functional, a hybrid's from a coarse mesh plus r²SCAN's change to a fine one, and they aren't shifted to the measured gap. As a check of the size, r²SCAN's lowest structures were relaxed again in the large cell. There is no spin–orbit coupling, dispersion term or vibrational energy. Each run's spin is collinear and fixed. Open shells with no net spin were tried only on dangling bonds in a covalent crystal, or where some moments had turned over by themselves. Holes on separate anions were mostly tried only with parallel spins, so their net spin is undecided.", "known_error": "Against 60 measured levels of pairs, most of them in Si and none a deep one in an oxide, this method's HSE06 missed by 0.09 eV on average and by at most 0.42, so close levels or spins may be in the wrong order, and 14 of the 60 came out metastable or at or beyond a band's edge. Against 18 measured binding energies HSE06 missed by 0.21 eV on average and by at most 0.74, nearly always binding too strongly. Other functionals' values weren't checked against measurements. Levels in wide-gap oxides and nitrides are probably less sure, since they move with the share of exact exchange. The large cell moved about 95% of r²SCAN's levels and bindings by 0.09 eV or less, though it tends to move a layered host's further. Searching 61 defects again, with three times the random moves, found a lower state in HSE06 for 5 of them, by 0.2 to 0.5 eV, and at 7 of 183 stable charges.", "definitions": "The two parts are nearest neighbours of their kinds of site, and an interstitial lies beside its partner or on an atom beside it. A binding energy is the separate parts' energy less the pair's, so it's positive where they attract. At a fixed charge the parts share it in the cheapest way that their counted states allow, which may leave a hole (h⁺) or an electron (e⁻) to the crystal. At a given Fermi level each has its own stable charge, and electrons come and go at that level. A neutral defect is the lowest of its neutral state and its charged ones with their carriers given to the crystal, at the band's edge or self-trapped. Each charge has the lowest sites, shape and spin that were found for it, so a level may join states on unlike sites. Levels are thermodynamic. Stable charges, structures and unlabelled values are HSE06's. A level at or just beyond an edge is of a localised state, and may lie inside the real gap, above all where HSE06's is too narrow. Another functional's values are for the same charges, from its own valence band, and may lie outside its own gap. They're left out where no such state was obtained in it, or its lowest isn't counted. A state isn't counted if a carrier has over 30% of its weight spread on the far half of the atoms, so shallow, hydrogen-like levels are missing, and such a donor or acceptor shows as charged across the gap. Nor is one in which the host breaks down at an extreme charge, by joining its anions with more holes than the parts bring or by further atoms leaving their sites, though most that have a milder charge's shape do count, as do most pairs with v_O at +2. Such states weren't searched in full. A state's energy is its cell's less the perfect cell's, with its electrons exchanged at the valence band's top and no reservoir for its atoms. Its nearest atoms are in Å from its middle. An atom's moment is the spin in its share of the cell, which can be a neighbour's dangling bond's. A small v is a vacancy.", "notes_with_values_in_HSE06_unless_they_name_another_method": ["Some of these results are doubtful; see the notes after them."], "band_gap_eV": {"HSE06": 2.23, "r2SCAN": 1.71}, "binding_energies": {"at_fixed_charge": [{"reaction": "Al_Si(-1) + N_C(+1) → Al_Si–N_C(0)", "binding_eV": {"HSE06": 1.05, "r2SCAN": 1.04, "r2SCAN_in_the_large_cell": 1.04}}], "by_fermi_level_in_HSE06": [{"fermi_level": "the valence band's top", "reaction": "Al_Si(0) + N_C(+1) + e⁻ → Al_Si–N_C(0)", "binding_eV": {"HSE06": 0.82}}, {"fermi_level": "mid-gap", "reaction": "Al_Si(-1) + N_C(+1) → Al_Si–N_C(0)", "binding_eV": {"HSE06": 1.05}}, {"fermi_level": "the conduction band's bottom", "reaction": "Al_Si(-1) + N_C(+1) → Al_Si–N_C(0)", "binding_eV": {"HSE06": 1.05}}], "between_neutral_defects_in_HSE06": {"binding_eV": {"HSE06": 3.04}, "with_their_carriers_in_the_crystal": ["N_C(+1)"]}, "further_apart_in_r2SCAN": {"charge": 0, "about": "Some pairings beyond nearest neighbours, on the nearest pair's kinds of site, each relaxed once at its spin, with no search. A negative energy means that it's bound more strongly.", "pairings": [{"sites_apart_Å": 3.61, "energy_above_the_nearest_pair_eV": {"r2SCAN": 0.67}}]}}, "stable_charges_in_HSE06": [0], "charge_transition_levels": [], "parts_alone": {"Al_Si": {"stable_charges_in_HSE06": [0, -1], "charge_transition_levels": [{"transition": "(0/-1)", "above_valence_band_eV": {"HSE06": 0.24}, "below_conduction_band_in_HSE06_eV": 1.99}]}, "N_C": {"stable_charges_in_HSE06": [1], "charge_transition_levels": []}}, "states": [{"method": "HSE06, with r²SCAN's change to the finer mesh in its energy", "charge": 0, "stable_for_fermi_levels_eV": [0.0, 2.23], "net_spin_μB": 0, "structure": "One Al lies on a 4-fold site of Si, with 3 C at 1.96 Å and 1 N at 2.01 Å. One N lies on a 4-fold site of C, with 3 Si at 1.86 Å and 1 Al at 2.01 Å. Those two atoms are 2.00 Å apart.", "energy_eV": {"HSE06": -35.744}, "of_which_Kumagai_Oba_correction_eV": 0, "nearest_atoms": ["Al 0.58 0.58 -0.58", "N -0.58 -0.58 0.58", "Si -1.62 0.56 1.62", "Si -1.62 -1.62 -0.56", "Si 0.56 -1.62 1.62", "C 1.70 1.70 0.57", "C 1.70 -0.57 -1.70", "C -0.57 1.70 -1.70"]}], "search": {"charges_tried": [-2, -1, 0, 1, 2], "r2SCAN_relaxations_in_the_small_cell": 233, "r2SCAN_relaxations_in_the_main_cell": 5, "HSE06_relaxations": 1}, "host_crystal": {"lattice": "relaxed in r²SCAN", "primitive_cell_Å": ["2.1781 -2.1781 0.0000", "-2.1781 0.0000 -2.1781", "2.1781 2.1781 0.0000"], "atoms_Å": ["Si 0.0000 0.0000 0.0000", "C 1.0891 -1.0891 -1.0891"], "static_permittivity_in_r2SCAN_xx_yy_zz": [9.8, 9.8, 9.8], "supercells": {"small": {"atoms": 90, "nearest_image_Å": 10.2}, "main": {"atoms": 216, "nearest_image_Å": 13.1, "matrix": [[-3, 0, 3], [-3, 0, -3], [-3, -6, -3]], "k_point": [0.23, -0.23, -0.25]}, "large": {"atoms": 512, "nearest_image_Å": 17.4}}}, "notes_on_the_results": {"notes_with_values_in_HSE06_unless_they_name_another_method": ["Al_Si(0) is at one k-point alone, with no change to the finer mesh."]}, "run_times": ["search of many r²SCAN relaxations, four at a time, in the small cell, 9 runs (90 atoms): 400 to 1,051 s each on 16 vCPUs (AMD EPYC).", "r²SCAN relaxation, in the main cell, 7 runs: 47 to 94 s each on 8 vCPUs (AMD EPYC).", "HSE06 band edges, in the primitive cell (2 atoms): 6 s on 32 vCPUs (AMD EPYC).", "r²SCAN band edges, in the primitive cell, 2 runs (2 atoms): 4 to 17 s each on 32 vCPUs (AMD EPYC).", "HSE06 relaxation, in the main cell, 2 runs: 5 to 7 s each on one H100.", "r²SCAN single point, in the main cell on 2×2×2 k-points, 4 runs: 56 to 67 s each on 16 vCPUs (AMD EPYC).", "r²SCAN single point, in the main cell: 43 s on 8 vCPUs (AMD EPYC).", "r²SCAN relaxation, in the large cell, 2 runs: 6 s each on one H100."]}